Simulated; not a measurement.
{"formula": "RuSn2", "space_group": "I4/mcm", "property": "core-level shift in X-ray photoemission", "of": {"line": "Ru 3d", "reference": "ruthenium, in space group 194"}, "method": {"name": "r²SCAN without spin–orbit coupling, with a core electron lifted to the Fermi level on one atom in a supercell of 24 atoms, and the valence electrons relaxed (ΔSCF). Our own script subtracts the reference crystal's result", "program": "VASP 6.6.1", "known_error": "In our tests on 43 lines of metals it missed the measured shifts by 0.3 eV on average, and Pd's and Pt's in intermetallics were about 0.6 too high."}, "notes": ["A positive shift is a higher binding energy than the reference's. The initial-state part is from the level's depth in the ground state, and the screening part is positive where the hole is screened less well than in the reference. Satellites, vibrations and surfaces are left out.", "The level's depth is from the crystal's own cell, and the screening part from two runs of the supercell with the same settings, with the hole and without. There the hole's atom is a species of its own, and the others may have softer PAW files.", "The reference was calculated at its measured structure."], "values": {"binding_energy_from_the_fermi_level_eV": 278.92, "binding_energy_shift_eV": -1.08, "initial_state_part_eV": -1.14, "screening_part_eV": 0.06, "counted_from": "the Fermi level", "reference_counted_from": "the Fermi level"}, "structure": {"cell": {"a": 6.381, "c": 5.767}, "sites": [["Ru", "4a", 0, 0, 0.25], ["Sn", "8h", 0.1634, 0.6634, 0]], "relaxed_in": "r²SCAN", "starting_structure": "a calculated one from the Materials Project"}, "ground_state": {"method": "r²SCAN", "program": "our DFT code", "energy_above_hull_meV_per_atom": 68, "magnetic_order": "none"}, "run_times": {"this_property": ["VASP, r²SCAN ground state with its core levels, 2 runs: 35 s (2 atoms, 9,216 k-points) and 61 s (6 atoms, 9×9×9 k-mesh) on 16 vCPUs.", "VASP, r²SCAN ΔSCF core-level binding energy from a ground state and a core-hole run, 2 runs: 3.0 min (24 atoms, 75 k-points) and 7.2 min (36 atoms, 4×4×4 k-mesh) on 16 vCPUs (AMD EPYC).", "Together these used 3.1 vCPU-hours.", "Its runs, timed or not, include those on its reference."]}}